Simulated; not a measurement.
{"material": "amorphous SiO₂/largely crystalline HfO₂ with an oxide layer of Ta, at 3.6×10¹⁴ cations/cm²", "family": "thinner and thicker dipole layers between amorphous silica and largely crystalline hafnia", "design": {"dopant": "Ta", "codopant": null, "share": 50, "cations": 4}, "added_cations_1e14_per_cm2": {"Ta": 3.63}, "method": "Learned potentials made this structure. NEP89 quenched the two films, and PET-MAD relaxed them, and then, with every mass set to 25 u, melted the middle of the stack at 5000 K, held it at 3200 K for 4.5 ps, cooled it to 1400 K in 9 ps and then to 100 K, and relaxed it. r²SCAN at 500 eV (PAW, Γ point, dipole correction) then relaxed it for up to 12 steps, towards 0.12 eV/Å. Atoms tagged 0 stayed where the potentials put them, and those tagged 2 moved as one body. The undoped stacks' and crystalline oxides' values were calculated beforehand in the DFT code, with the same PAW files. A threshold shift is the vacuum step of a blank, which is the same stack with a layer of HfO₂, less this stack's. The blank's layer has as many cations as this one. What HSE06 adds to the blank is taken from a blank with eight. No cell was tested for whether bonds still join the silica to the hafnia.", "check_against_measurements": "At this dose the method failed its check. With La, Al and Y, mean shifts from the blank were 0.165 V off, where predicting no shift gives 0.166, though the three came out in the measured order. From the stack with no layer, which wasn't the check's zero, they were 0.05 V off. The measured values were interpolated or scaled from other doses, and the other elements and quantities are unchecked at this one. Measured with Ta alone, in other stacks: about +0.1 V from a cap of unknown dose (Sato et al., VLSI Symposium 2008).", "limits": "There is no silicon channel, gate metal or fixed charge, and the layer was put at the interface by hand. The potentials have no explicit long-range electrostatics. PET-MAD's energies favour large dipoles more than r²SCAN's do, so it probably exaggerates differences between layers. The slab's free faces can set its gap. The melt's height is fixed by an assumed volume for each oxide, which the added thickness mostly repeats.", "note": "This is one small glass. Its step scatters from glass to glass by 0.6 to 1.2 V, depending on the layer, so only the mean of many is a prediction. A state's shares are as the DFT code divides it among the atoms, and another division would give other shares.", "zero_of_the_shifts": "The blank only adds HfO₂ to HfO₂, which should shift nothing, yet its vacuum step lies 0.21 ± 0.05 V from that of the stack with no layer, for an unknown cause. So the zero of these shifts is unsure by about that much, and those from the blank were mostly more negative than the measured ones.", "threshold_shift_of_all_cells_V": {"mean": -0.264, "standard_error": 0.068, "cells": 128, "mean_from_the_stack_with_no_layer": -0.051}, "r2SCAN": {"vacuum_step_hafnia_less_silica_eV": -0.919, "slab_gap_eV": 4.204, "highest_filled_state_shares": {"Si": 0.0, "O": 0.95, "Hf": 0.05, "Ta": 0.0}, "lowest_empty_state_shares": {"Si": 0.0, "O": 0.38, "Hf": 0.18, "Ta": 0.44}, "threshold_shift_V": 0.231, "largest_force_left_eV_per_angstrom": 0.115, "dopants": {"Ta": {"effective_coordination_number": 4.61, "oxygen_bond_angstrom": 1.907, "share_of_its_oxygens_on_Si": 0.18, "share_of_its_oxygens_on_Hf": 0.76}}, "Si_O_Si_bridges": 45, "oxygens_on_one_Si": 6, "O_O_bonds": 0}, "structure_from_the_learned_potentials": {"cell_angstrom": [10.5, 10.5, 28.0], "elements": "Si O O O O O O O O O Si O Si O O Si Si Si O O O O Si O O O O O Si O O Si O O O Si Si O O O O O O O O Si O Si O O Si Si Si O Si Si Si Si O O Si O O Si O O O Si O O Si O O O Hf Hf Hf O O Hf Hf O O O O Hf O O O Hf O O Hf O O O Hf O O Hf Hf Hf O Hf O O O O Hf O Hf O O O Hf Hf O O O O Hf O Hf O Hf O O O O Hf O O O O O O O Hf O O O O Hf Hf O O Ta Ta Ta O O O O O O O O Ta", "tags": "10111111100010110000100100100100111111000100100010111111100011001100011121121111111122221112121212122121122122222111212221212212122211211121122211111111111111", "positions_angstrom": [[8.24, 4.355, 12.908], [1.604, 3.578, 8.455], [8.906, 1.747, 9.453], [0.405, 2.791, 10.77], [8.504, 5.774, 12.118], [8.331, 9.727, 9.697], [6.644, 9.687, 12.91], [5.471, 4.363, 10.031], [5.572, 9.852, 10.414], [5.848, 6.997, 8.818], [1.526, 3.075, 6.922], [8.261, 9.441, 5.191], [9.424, 2.113, 10.954], [1.726, 1.472, 6.857], [9.192, 8.32, 11.664], [3.527, 7.555, 13.017], [8.939, 3.014, 5.837], [4.393, 4.19, 6.864], [9.164, 0.213, 7.314], [5.529, 4.785, 5.806], [4.513, 1.653, 9.687], [5.599, 0.946, 6.019], [9.341, 0.075, 5.696], [4.295, 8.69, 12.215], [7.541, 5.536, 7.375], [2.897, 3.779, 6.258], [6.639, 4.557, 13.492], [0.413, 10.182, 5.434], [8.28, 0.438, 8.634], [3.574, 3.711, 13.743], [4.138, 5.215, 8.097], [7.196, 8.347, 5.823], [1.284, 5.272, 10.426], [6.644, 7.583, 11.442], [0.382, 9.769, 10.113], [9.473, 9.727, 10.872], [1.658, 9.248, 9.288], [3.462, 9.551, 18.754], [1.435, 9.415, 7.674], [3.192, 10.084, 5.786], [8.231, 4.339, 5.134], [9.428, 0.636, 11.711], [5.116, 2.912, 7.56], [6.744, 0.899, 8.349], [8.343, 6.752, 9.627], [7.1, 5.345, 5.816], [7.702, 2.66, 6.861], [7.386, 6.855, 8.319], [2.904, 10.059, 9.93], [7.171, 6.848, 5.135], [1.557, 3.709, 10.074], [4.906, 5.761, 9.376], [4.598, 3.036, 10.521], [8.492, 3.148, 11.826], [4.407, 0.057, 9.552], [8.177, 7.087, 11.219], [5.816, 8.971, 11.743], [1.708, 10.411, 6.418], [7.702, 8.119, 7.352], [9.097, 1.572, 5.045], [5.9, 5.869, 14.212], [4.666, 6.44, 13.342], [4.488, 10.1, 8.015], [6.295, 1.896, 7.158], [1.743, 7.668, 9.588], [5.364, 2.629, 11.865], [5.653, 8.899, 5.841], [4.717, 10.113, 6.406], [10.487, 3.394, 6.348], [3.03, 3.429, 10.687], [2.24, 6.552, 10.63], [3.831, 6.366, 10.389], [4.683, 5.961, 22.955], [5.043, 9.546, 15.904], [5.268, 5.763, 17.687], [6.122, 9.464, 21.428], [10.061, 3.296, 15.826], [2.236, 6.982, 12.2], [5.112, 5.482, 15.6], [7.737, 0.781, 18.908], [6.33, 10.465, 14.694], [8.03, 9.55, 15.422], [4.709, 2.788, 15.828], [1.315, 5.994, 19.169], [2.242, 5.963, 22.903], [0.872, 2.463, 21.423], [9.934, 9.463, 22.954], [5.007, 0.714, 21.137], [2.049, 5.88, 15.632], [8.1, 4.24, 18.914], [1.012, 9.466, 19.368], [10.256, 7.713, 21.14], [5.081, 8.998, 17.727], [5.008, 7.712, 21.141], [6.33, 5.871, 19.355], [10.258, 4.214, 21.139], [10.044, 10.217, 16.624], [2.242, 2.463, 22.896], [8.882, 9.694, 18.27], [8.788, 4.211, 22.532], [6.125, 2.463, 21.433], [1.497, 4.19, 18.306], [9.934, 5.962, 22.954], [2.14, 7.866, 18.812], [3.915, 7.252, 17.937], [5.008, 4.212, 21.14], [2.283, 0.71, 20.941], [6.601, 4.084, 17.464], [0.873, 5.964, 21.428], [2.242, 9.466, 22.901], [3.535, 4.21, 22.529], [7.493, 2.466, 22.91], [7.536, 4.208, 20.948], [8.887, 6.048, 19.142], [3.238, 4.276, 15.553], [7.945, 7.696, 18.746], [7.535, 0.718, 20.948], [6.486, 0.922, 17.224], [7.534, 7.712, 20.947], [4.683, 9.462, 22.952], [3.536, 0.711, 22.526], [6.277, 2.4, 19.348], [6.122, 5.962, 21.43], [1.536, 3.363, 16.268], [3.537, 7.711, 22.53], [7.492, 9.466, 22.901], [8.843, 2.36, 18.962], [2.285, 4.214, 20.942], [1.253, 0.466, 17.093], [8.787, 7.712, 22.53], [9.936, 2.461, 22.952], [10.256, 0.712, 21.136], [3.85, 1.673, 18.245], [9.425, 1.501, 16.079], [4.683, 2.46, 22.955], [7.12, 6.906, 14.497], [10.426, 9.074, 15.004], [2.182, 0.658, 18.794], [7.493, 5.964, 22.903], [6.44, 7.472, 17.391], [9.954, 4.239, 17.546], [2.285, 7.712, 20.946], [0.872, 9.463, 21.427], [8.788, 0.712, 22.531], [6.439, 9.439, 19.245], [10.21, 6.718, 14.473], [8.716, 7.788, 15.112], [1.279, 7.538, 15.242], [5.39, 2.404, 17.573], [4.53, 0.794, 13.843], [2.798, 8.181, 14.329], [3.594, 4.457, 17.726], [1.239, 2.495, 19.25], [8.955, 7.415, 16.846], [1.245, 8.12, 17.014], [6.796, 1.892, 14.42], [9.176, 4.077, 14.208], [5.119, 2.482, 13.726]]}, "structure_after_r2SCAN": {"cell_angstrom": [10.5, 10.5, 28.0], "elements": "Si O O O O O O O O O Si O Si O O Si Si Si O O O O Si O O O O O Si O O Si O O O Si Si O O O O O O O O Si O Si O O Si Si Si O Si Si Si Si O O Si O O Si O O O Si O O Si O O O Hf Hf Hf O O Hf Hf O O O O Hf O O O Hf O O Hf O O O Hf O O Hf Hf Hf O Hf O O O O Hf O Hf O O O Hf Hf O O O O Hf O Hf O Hf O O O O Hf O O O O O O O Hf O O O O Hf Hf O O Ta Ta Ta O O O O O O O O Ta", "tags": "10111111100010110000100100100100111111000100100010111111100011001100011121121111111122221112121212122121122122222111212221212212122211211121122211111111111111", "positions_angstrom": [[8.218, 4.376, 12.914], [1.604, 3.578, 8.455], [8.894, 1.751, 9.456], [0.39, 2.808, 10.767], [8.493, 5.794, 12.126], [8.334, 9.729, 9.695], [6.634, 9.687, 12.922], [5.459, 4.362, 10.043], [5.569, 9.866, 10.417], [5.848, 6.997, 8.818], [1.526, 3.075, 6.922], [8.261, 9.441, 5.191], [9.41, 2.129, 10.956], [1.726, 1.472, 6.857], [9.191, 8.332, 11.661], [3.52, 7.581, 13.034], [8.939, 3.014, 5.837], [4.393, 4.19, 6.864], [9.164, 0.213, 7.314], [5.529, 4.785, 5.806], [4.516, 1.662, 9.688], [5.599, 0.946, 6.019], [9.341, 0.075, 5.696], [4.29, 8.698, 12.206], [7.541, 5.536, 7.375], [2.897, 3.779, 6.258], [6.617, 4.579, 13.492], [0.413, 10.182, 5.434], [8.28, 0.438, 8.634], [3.578, 3.731, 13.778], [4.138, 5.215, 8.097], [7.196, 8.347, 5.823], [1.291, 5.281, 10.421], [6.644, 7.599, 11.435], [0.379, 9.789, 10.112], [9.472, 9.742, 10.872], [1.653, 9.259, 9.29], [3.418, 9.579, 18.751], [1.435, 9.415, 7.674], [3.192, 10.084, 5.786], [8.231, 4.339, 5.134], [9.425, 0.651, 11.712], [5.116, 2.912, 7.56], [6.744, 0.899, 8.349], [8.344, 6.753, 9.627], [7.1, 5.345, 5.816], [7.702, 2.66, 6.861], [7.386, 6.855, 8.319], [2.898, 10.075, 9.923], [7.171, 6.848, 5.135], [1.55, 3.716, 10.075], [4.905, 5.758, 9.378], [4.587, 3.035, 10.54], [8.478, 3.168, 11.828], [4.404, 0.066, 9.551], [8.175, 7.102, 11.218], [5.812, 8.98, 11.743], [1.708, 10.411, 6.418], [7.702, 8.119, 7.352], [9.097, 1.572, 5.045], [5.895, 5.886, 14.238], [4.662, 6.475, 13.377], [4.488, 10.1, 8.015], [6.295, 1.896, 7.158], [1.742, 7.683, 9.605], [5.334, 2.623, 11.894], [5.653, 8.899, 5.841], [4.717, 10.113, 6.406], [10.487, 3.394, 6.348], [3.016, 3.419, 10.695], [2.245, 6.561, 10.637], [3.83, 6.373, 10.382], [4.655, 5.966, 23.012], [5.052, 9.502, 15.92], [5.259, 5.779, 17.716], [6.094, 9.469, 21.486], [10.019, 3.343, 15.865], [2.243, 6.985, 12.209], [5.124, 5.49, 15.631], [7.673, 0.811, 18.962], [6.309, 10.454, 14.709], [8.033, 9.592, 15.441], [4.711, 2.791, 15.852], [1.306, 5.99, 19.214], [2.214, 5.968, 22.961], [0.844, 2.468, 21.48], [9.906, 9.467, 23.012], [4.979, 0.718, 21.194], [2.107, 5.922, 15.575], [8.051, 4.278, 18.975], [0.984, 9.455, 19.422], [10.228, 7.718, 21.198], [5.063, 9.014, 17.763], [4.98, 7.716, 21.199], [6.298, 5.858, 19.406], [10.23, 4.218, 21.196], [9.975, 10.247, 16.65], [2.214, 2.468, 22.954], [8.841, 9.747, 18.324], [8.76, 4.216, 22.589], [6.097, 2.467, 21.49], [1.47, 4.192, 18.358], [9.906, 5.967, 23.012], [2.13, 7.869, 18.862], [3.915, 7.264, 18.016], [4.98, 4.216, 21.198], [2.255, 0.715, 20.998], [6.569, 4.086, 17.518], [0.845, 5.968, 21.486], [2.214, 9.471, 22.959], [3.507, 4.215, 22.586], [7.465, 2.47, 22.968], [7.508, 4.213, 21.005], [8.852, 6.081, 19.187], [3.221, 4.275, 15.588], [7.921, 7.735, 18.801], [7.507, 0.723, 21.005], [6.395, 0.917, 17.282], [7.506, 7.717, 21.004], [4.655, 9.466, 23.01], [3.508, 0.716, 22.584], [6.202, 2.405, 19.403], [6.094, 5.966, 21.488], [1.494, 3.407, 16.296], [3.509, 7.716, 22.588], [7.464, 9.471, 22.959], [8.775, 2.385, 19.041], [2.257, 4.219, 21.0], [1.189, 0.471, 17.139], [8.759, 7.717, 22.588], [9.908, 2.466, 23.009], [10.228, 0.717, 21.194], [3.758, 1.719, 18.274], [9.384, 1.558, 16.145], [4.655, 2.465, 23.012], [7.116, 6.918, 14.534], [10.416, 9.095, 15.042], [2.116, 0.661, 18.838], [7.465, 5.968, 22.961], [6.428, 7.482, 17.446], [9.908, 4.249, 17.597], [2.257, 7.717, 21.004], [0.844, 9.468, 21.484], [8.76, 0.717, 22.589], [6.406, 9.44, 19.302], [10.205, 6.724, 14.558], [8.715, 7.811, 15.149], [1.292, 7.576, 15.269], [5.323, 2.423, 17.632], [4.502, 0.792, 13.88], [2.782, 8.25, 14.32], [3.574, 4.469, 17.75], [1.194, 2.506, 19.305], [8.937, 7.486, 16.897], [1.261, 8.1, 17.054], [6.779, 1.881, 14.441], [9.137, 4.1, 14.223], [5.101, 2.478, 13.762]]}, "run_times": ["melt and quench of 2 cells with the learned potential PET-MAD, 64 runs (158 atoms): 1,997 to 5,531 s each on 4 vCPUs (AMD EPYC, Intel Xeon).", "r²SCAN relaxation, 128 runs (158 atoms): 118 to 1,079 s each on 16 vCPUs (AMD EPYC, Intel Xeon).", "HSE06 single point, 4 runs (158 atoms): 459 to 984 s each on 16 vCPUs (AMD EPYC, Intel Xeon)."]}